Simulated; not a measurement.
{"material": "amorphous Zn₆₁Sn₁₉In₁₁Ga₉ oxide", "family": "amorphous oxide semiconductors", "design": {"base": "Zn", "second": "In", "second_percent": 11, "third": "Ga", "third_percent": 9, "fourth": "Sn", "fourth_percent": 19}, "nominal_atomic_percent": {"Ga": 3.93, "In": 4.8, "O": 56.33, "Sn": 8.3, "Zn": 26.64}, "method": "One cell of this glass, which learned potentials quenched from the melt and DFT then relaxed. One cell's values scatter about the glass's. Springs kept the hot anions from pairing. So fast a quench leaves more disorder than a real glass has, and the composition may really crystallise or unmix. VASP then calculated the cells in r²SCAN+rVV10 at one k-point, without spin. A cell counts as relaxed if no force is over 0.15 eV/Å. A learned potential proposes how the ions follow a strain or a field, and directions in which it slides are pinned. That can leave one cell's modulus a fifth too high. The moduli are Voigt's averages, an upper bound. Neighbours are counted within 1.32 times the cation's usual distance to its three nearest anions, and their means are over the cations. The mean bond length averages each kind of bond's median. The formation energy is from the elements' crystals and molecules, whose runs had their own cutoff and k-meshes, with no correction. The electrons' responses are plain r²SCAN's. The spectrum is of independent electrons on a finer mesh, with the empty bands raised by HSE06's shift. Tauc's line is fitted where α is 30,000 to 200,000 per cm, and no gap is given where it ends well below the cells' lowest transitions. The index is at 633 nm, from ε∞ in a finite field, with that spectrum's dispersion.", "check_against_measurements": {"summary": "Against measurements on dense films and bulk glasses of oxides and oxynitrides, this method's mean error, and its root-mean-square error in a change, were: density 1% low and 5% (45 cases); Young's modulus 18% low and 21% (29 cases); index 1% high and 3% (34 cases); dielectric constant κ 3% low and 37% (76 cases); Tauc gap 13% low and 23% (31 cases, and 1 with no value). Over amorphous materials of all sorts, they were 1% high and 2% for 50 bond lengths, and 1% high and 13% for 53 coordination numbers. No formation energy or thermal conductivity was compared.", "properties": {"density": {"bar": "met", "least_change_taken_as_resolved": "12%"}, "Young's modulus": {"bar": "missed, with an error in a change of 21% (23% among films), against a bar of 11% and 64% for predicting no change", "least_change_taken_as_resolved": "26%"}, "refractive index": {"bar": "missed, with an error in a change of 4.1% among films, against a bar of 3.5% and 19% for predicting no change", "least_change_taken_as_resolved": "7%"}, "dielectric constant κ": {"bar": "missed, with an error in a change of 37% (45% among films), against a bar of 15% and 90% for predicting no change", "least_change_taken_as_resolved": "57%"}, "mean bond length": {"bar": "missed, with an error in a change of 2.7% among films, against a bar of 2% and 22% for predicting no change", "least_change_taken_as_resolved": "4%"}, "mean coordination number": {"bar": "missed, with an error in a change of 13% (15% among films), against a bar of 10% and 69% for predicting no change", "least_change_taken_as_resolved": "17%"}}}, "atoms_in_the_cell": {"Ga": 3, "In": 5, "O": 57, "Sn": 9, "Zn": 27}, "density_g_per_cm3": 6.16, "youngs_modulus_gpa": 105.406, "mean_coordination": 4.932, "mean_bond_length_angstrom": 2.041, "formation_energy_ev_per_atom": -1.673, "bulk_modulus_gpa": 101.437, "shear_modulus_gpa": 39.722, "failures": [], "structure_from_the_learned_potential": {"cubic_cell_side_angstrom": 10.743, "positions_angstrom": {"Ga": [[4.295, 1.217, 8.619], [5.599, 1.024, 4.437], [10.616, 10.272, 5.99]], "In": [[7.548, 2.114, 9.626], [0.613, 1.979, 7.736], [3.168, 10.393, 6.307], [7.736, 4.772, 0.789], [0.032, 7.245, 9.871]], "O": [[5.02, 10.668, 7.459], [3.447, 4.954, 10.306], [8.736, 10.202, 5.588], [3.279, 8.669, 8.395], [8.263, 7.569, 4.705], [7.933, 0.525, 8.404], [6.54, 8.579, 7.475], [3.502, 4.598, 2.501], [0.264, 10.492, 7.854], [4.725, 0.113, 10.049], [1.942, 7.112, 0.241], [4.437, 7.93, 10.608], [8.192, 3.848, 5.558], [3.832, 1.214, 4.939], [4.489, 2.944, 8.25], [9.162, 10.453, 2.643], [6.142, 9.936, 4.429], [9.201, 2.367, 3.535], [6.901, 8.786, 10.121], [1.022, 6.282, 3.081], [4.636, 6.052, 8.032], [9.658, 10.701, 10.74], [7.147, 3.608, 8.146], [4.042, 10.226, 2.159], [0.292, 8.406, 5.564], [7.216, 8.43, 2.214], [6.947, 6.067, 10.071], [10.293, 1.534, 6.008], [1.334, 2.471, 9.799], [1.522, 9.066, 2.707], [10.336, 5.468, 5.833], [9.973, 3.47, 8.496], [6.078, 1.698, 2.825], [1.407, 0.12, 5.034], [7.105, 0.765, 0.635], [5.546, 6.805, 4.756], [1.782, 9.853, 0.14], [0.963, 3.92, 1.275], [2.582, 0.808, 7.968], [6.223, 5.739, 1.983], [10.067, 8.177, 0.979], [3.3, 8.822, 5.044], [3.708, 7.471, 2.737], [3.765, 2.194, 0.814], [0.806, 3.488, 4.302], [6.668, 1.519, 5.826], [9.816, 5.577, 0.025], [8.85, 2.943, 0.439], [6.189, 3.458, 0.029], [1.392, 6.223, 8.496], [2.013, 3.524, 7.149], [9.573, 8.204, 8.541], [1.079, 0.942, 2.283], [4.827, 4.121, 5.457], [8.128, 6.33, 7.244], [8.902, 5.323, 2.747], [2.505, 6.056, 5.343]], "Sn": [[9.696, 4.27, 4.302], [5.176, 0.885, 1.196], [0.118, 10.036, 1.431], [3.011, 8.629, 1.242], [10.554, 3.717, 10.403], [3.199, 6.735, 9.268], [5.269, 9.169, 8.951], [1.767, 7.718, 4.316], [8.022, 9.373, 3.88]], "Zn": [[8.777, 4.52, 7.359], [4.764, 5.71, 3.345], [8.223, 1.619, 2.069], [6.353, 3.419, 6.372], [6.204, 7.355, 0.696], [7.398, 6.579, 3.29], [7.036, 10.506, 6.858], [5.804, 4.717, 9.048], [9.367, 10.116, 8.904], [1.257, 5.281, 6.749], [2.552, 0.08, 3.423], [1.813, 9.997, 8.978], [0.335, 1.636, 4.044], [7.768, 7.398, 8.849], [4.309, 5.882, 6.134], [1.888, 2.184, 1.049], [8.514, 1.813, 5.399], [10.237, 6.524, 1.942], [9.629, 7.26, 6.308], [2.122, 4.703, 3.849], [3.519, 2.899, 6.102], [6.802, 7.174, 6.157], [2.807, 3.628, 9.018], [4.888, 8.549, 3.914], [2.193, 5.423, 1.25], [4.59, 3.96, 0.979], [8.027, 9.687, 0.694]]}}, "structure_relaxed_by_dft": {"cubic_cell_side_angstrom": 10.688, "positions_angstrom": {"Ga": [[4.301, 1.266, 8.544], [5.564, 0.978, 4.355], [10.559, 10.211, 5.952]], "In": [[7.617, 2.057, 9.595], [0.612, 1.97, 7.71], [3.174, 10.298, 6.271], [7.679, 4.672, 0.83], [0.056, 7.227, 9.805]], "O": [[5.005, 10.64, 7.395], [3.521, 4.998, 10.243], [8.678, 10.146, 5.528], [3.265, 8.669, 8.33], [8.233, 7.49, 4.717], [7.872, 0.478, 8.353], [6.492, 8.533, 7.416], [3.481, 4.537, 2.575], [0.268, 10.433, 7.812], [4.751, 0.176, 9.974], [1.947, 7.165, 0.209], [4.441, 7.956, 10.537], [8.053, 3.851, 5.485], [3.797, 1.211, 4.876], [4.47, 3.001, 8.136], [9.07, 10.343, 2.584], [6.084, 9.836, 4.312], [9.152, 2.351, 3.518], [6.914, 8.703, 10.067], [0.965, 6.301, 3.04], [4.635, 6.066, 7.956], [9.642, 0.049, 10.637], [7.12, 3.553, 8.149], [4.047, 10.304, 2.1], [0.298, 8.36, 5.522], [7.132, 8.219, 2.23], [6.823, 5.973, 10.109], [10.216, 1.537, 5.992], [1.334, 2.488, 9.754], [1.491, 9.109, 2.676], [10.217, 5.422, 5.856], [9.883, 3.417, 8.466], [6.032, 1.829, 2.816], [1.42, 0.117, 5.019], [7.109, 0.692, 0.673], [5.56, 6.645, 4.7], [1.785, 9.902, 0.124], [1.016, 4.058, 1.227], [2.584, 0.85, 7.886], [6.103, 5.432, 2.059], [9.973, 8.208, 0.923], [3.346, 8.732, 5.016], [3.592, 7.455, 2.651], [3.736, 2.3, 0.724], [0.77, 3.5, 4.299], [6.61, 1.475, 5.773], [9.707, 5.6, 10.68], [8.875, 2.922, 0.469], [6.177, 3.266, 0.074], [1.401, 6.154, 8.47], [1.989, 3.519, 7.11], [9.528, 8.115, 8.438], [1.058, 1.024, 2.277], [4.798, 4.079, 5.413], [8.031, 6.254, 7.27], [8.821, 5.31, 2.72], [2.456, 6.054, 5.311]], "Sn": [[9.605, 4.268, 4.28], [5.187, 1.049, 1.132], [0.129, 10.063, 1.402], [3.022, 8.708, 1.214], [10.526, 3.771, 10.339], [3.204, 6.748, 9.207], [5.285, 9.166, 8.91], [1.775, 7.726, 4.24], [7.972, 9.257, 3.847]], "Zn": [[8.726, 4.472, 7.3], [5.028, 4.922, 3.658], [8.205, 1.596, 2.054], [6.289, 3.326, 6.419], [6.12, 7.279, 0.746], [7.259, 6.454, 3.337], [7.007, 10.417, 6.785], [5.728, 4.647, 9.009], [9.313, 10.02, 8.847], [1.226, 5.265, 6.705], [2.574, 0.172, 3.391], [1.818, 9.998, 8.924], [0.342, 1.643, 4.06], [7.716, 7.289, 8.87], [4.228, 5.925, 6.093], [1.895, 2.294, 1.093], [8.444, 1.796, 5.351], [10.122, 6.546, 1.903], [9.568, 7.239, 6.347], [2.063, 4.726, 3.83], [3.435, 2.849, 6.036], [6.745, 7.092, 6.153], [2.794, 3.65, 9.003], [4.886, 8.337, 3.824], [2.28, 5.566, 1.352], [4.614, 4.069, 0.996], [8.041, 9.579, 0.69]]}}, "run_times": ["melt and quench on the learned potential PET-MAD-S 1.6 (with VASP's single points, to correct its pressure), 6 runs (96 to 103 atoms): 2,675 to 4,176 s each on 16 vCPUs (AMD EPYC, Intel Xeon).", "r²SCAN+rVV10 relaxation in VASP, 6 runs (96 to 103 atoms): 881 to 4,407 s each on 16 vCPUs (AMD EPYC, Intel Xeon).", "r²SCAN response to a field in VASP, 4 runs (96 to 103 atoms): 1,636 to 3,681 s each on 16 vCPUs (AMD EPYC, Intel Xeon).", "r²SCAN+rVV10 force constants in VASP, 4 runs (96 to 103 atoms): 1,798 to 3,766 s each on 16 vCPUs (AMD EPYC, Intel Xeon).", "r²SCAN+rVV10 elastic constants in VASP, 6 runs (96 to 103 atoms): 2,909 to 11,195 s each on 16 vCPUs (AMD EPYC, Intel Xeon).", "HSE06 levels in VASP, 4 runs (96 to 103 atoms): 299 to 722 s each on 16 vCPUs (AMD EPYC).", "r²SCAN optical spectrum in VASP, 4 runs (96 to 103 atoms): 1,725 to 2,793 s each on 16 vCPUs (AMD EPYC, Intel Xeon).", "r²SCAN response to a field in VASP (again, by damped steps, as the Born charges had missed their sum rule), 2 runs (96 to 103 atoms): 3,806 to 5,598 s each on 16 vCPUs (AMD EPYC, Intel Xeon)."]}